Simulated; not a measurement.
{"formula": "V2CoIr9", "space_group": "P4/mmm", "property": "magnetic moments under pressure", "method": {"name": "r²SCAN, from cells of slightly less and more volume with the shape and atoms relaxed, at 0 K", "program": "dft", "known_error": "In our tests of r²SCAN on three strongly magnetic metals, the net moment's fall with pressure was within 12% of the measured one in two of them, but three times too small in YFe₂, and in 29 crystals whose d ln m/d ln V was 1 or more, another meta-GGA found no magnetic order in half, and typically differed by a factor of two in the rest."}, "notes": ["The values leave out spin–orbit coupling.", "The remaining notes are on the crystal's structure and ground state.", "r²SCAN puts the magnetic metals Cr, Fe and Co too low in energy beside many of their compounds, so one that has been made can seem unstable, most of all where that element is among its competing phases.", "r²SCAN can give a metal moments that are too large, or that the real one lacks, and can choose the wrong order."], "structure": {"cell": {"a": 3.802, "c": 11.411}, "sites": [["V", "2g", 0, 0, 0.3295], ["Co", "1a", 0, 0, 0], ["Ir", "1c", 0.5, 0.5, 0], ["Ir", "2e", 0, 0.5, 0.5], ["Ir", "2h", 0.5, 0.5, 0.3338], ["Ir", "4i", 0, 0.5, 0.1686]], "relaxed_in": "r²SCAN", "starting_structure": "a calculated one from the Alexandria database"}, "values": {"log_moment_slope_with_log_volume": 1.26, "hydrostatic_bulk_modulus_GPa": 332}, "ground_state": {"method": "r²SCAN", "program": "dft", "energy_above_hull_meV_per_atom": 23, "magnetic_order": "antiferromagnetic"}, "notes_on_the_results": {"notes": ["With 2% less and more volume (steps of 0.02 in ln V), and the shape and atoms relaxed, in the same magnetic order, the pressure changes by +6.97 and −6.32 GPa, which is a bulk modulus of 332 GPa. Each 1% of volume changes a by 0.34% and c by 0.33%.", "The integral of the spin density's size, which is 0.28 μB per atom, changes by −2.70% when squeezed and by +2.36% when stretched, so d ln m/d ln V is 1.26."]}, "run_times": {"this_property": ["r²SCAN relaxation in a fixed cell, 5 runs (24 atoms, 324 k-points, spin-polarised): from 78 s (2 steps) to 3.1 min (4 steps) on 16 vCPUs, summing to 10 min."]}}